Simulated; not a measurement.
{"formula": "Mg2Pd5P2", "space_group": "P4/mmm", "property": "relaxed structure and formation energy", "method": {"name": "r²SCAN", "program": "dft", "known_error": "On compounds other than oxides and halides in our tests, it missed measured formation enthalpies by 0.06 eV per atom and volumes by 1.6% on average. Its competing phases and elements may have used any of our builds. Put on one zero, their energies agreed within 0.13 meV per atom in nine of ten, but about one magnetic run in fifty ended in another state."}, "notes": ["A learned potential took the relaxation's first steps, and DFT finished it. No distortion of lower symmetry was looked for, except any that an order of spins or orbitals brings, so the crystal may be unstable against one.", "The hull is built from a list of measured and predicted phases of these elements, in the same method. Most of those were relaxed by a learned potential and then loosely by DFT, which in a few left the potential's cell as it was.", "In our tests the cohesive energies of 22 transition metals missed by 0.4 eV per atom on average, and a compound carries its elements' errors in proportion.", "The states at the Fermi level are averaged over about 0.1 eV.", "A label such as Mg1 counts that element's sites, in the structure's order.", "The formation energy is relative to hcp Mg, fcc Pd (ferromagnetic in r²SCAN, unlike the real metal; the moments lower that metal by about 10 meV per Pd atom) and black P (measured enthalpies usually start from red P or else from white P, which lies higher).", "Our list of phases has no other structure of this formula, so none was compared."], "structure": {"cell": {"a": 4.055, "c": 8.377}, "sites": [["Mg", "1a", 0, 0, 0], ["Mg", "1b", 0, 0, 0.5], ["Pd", "1c", 0.5, 0.5, 0], ["Pd", "4i", 0, 0.5, 0.2372], ["P", "2h", 0.5, 0.5, 0.3737]], "relaxed_in": "r²SCAN", "before_relaxation": {"source": "a guess, made by putting other elements into another crystal's structure, and relaxing or resizing it with learned potentials", "space_group": "P4/mmm", "cell": {"a": 4.177, "c": 7.989}, "sites": [["Mg", "1a", 0, 0, 0], ["Mg", "1b", 0, 0, 0.5], ["Pd", "1c", 0.5, 0.5, 0], ["Pd", "4i", 0, 0.5, 0.2385], ["P", "2h", 0.5, 0.5, 0.3637]]}}, "values": {"formation_energy_eV_per_atom": -0.675, "energy_above_hull_meV_per_atom": 0, "cohesive_energy_eV_per_atom": 4.09, "band_gap_eV": 0.0, "states_at_fermi_level_per_eV_per_atom": 0.21, "unenhanced_sommerfeld_coefficient_mJ_per_K2_per_mol_of_atoms": 0.49, "density_g_per_cm3": 7.75, "volume_Å3_per_atom": 15.31, "magnetic_order": "none", "dimensions_of_bonding": 3, "is_polar": false, "nearest_neighbours_Å": {"P–P": 2.12, "Pd–P": 2.33, "Mg–Pd": 2.84, "Pd–Pd": 2.84}, "neighbours": {"Mg1": "12 Pd (8 at 2.84 and 4 at 2.87 Å) [cuboctahedron]", "Mg2": "8 Pd at 2.99 Å and 8 P at 3.06 Å", "Pd1": "8 Pd at 2.84 Å, 4 Mg at 2.87 Å and 2 P at 3.13 Å", "Pd2": "2 P at 2.33 Å (121° apart), 4 Mg (2 at 2.84 and 2 at 2.99 Å) and 6 Pd (2 at 2.84 and 4 at 2.87 Å)", "P": "1 P at 2.12 Å, 5 Pd (4 at 2.33 and 1 at 3.13 Å) and 4 Mg at 3.06 Å"}, "lowest_mixture_of_other_formulas": [{"formula": "MgPd2P", "space_group": "Pnma", "share_of_atoms": 0.646, "formation_energy_eV_per_atom": -0.679, "structure_is_by_analogy": true}, {"formula": "Mg3Pd20P6", "space_group": "Fm-3m", "share_of_atoms": 0.293, "formation_energy_eV_per_atom": -0.609, "structure_is_from": "Alexandria"}, {"formula": "MgPd", "space_group": "Pm-3m", "share_of_atoms": 0.061, "formation_energy_eV_per_atom": -0.717, "structure_is_from": "the Materials Project"}], "energy_above_that_mixture_meV_per_atom": -14}, "notes_on_the_results": {"notes": ["Through its 8 P, Mg2 shares faces with 4 Mg, and edges with 4 Mg. That count leaves out Pd.", "No lower state came from starting with parallel spins.", "Its electrons could fill whole bands, but these overlap the next by at least 0.72 eV."]}, "run_times": {"relaxation_and_ground_state": ["The learned potential PET-MAD, first guess at the structure, which DFT may not use (9 atoms): 15 s on 4 vCPUs (AMD EPYC).", "r²SCAN single point, 5 runs (9 atoms): from 6 s (216 k-points, light settings) to 11 s (576 k-points) on 4 vCPUs (AMD EPYC), summing to 48 s.", "r²SCAN relaxation (9 atoms, 294 k-points, 8 steps): 26 s on 4 vCPUs (AMD EPYC).", "r²SCAN single point with band energies, 2 runs (9 atoms, 300 k-points): 9 s (bands at 160 k-points) and 11 s (bands at 487 k-points) on 16 vCPUs (AMD EPYC).", "r²SCAN single point with band energies (9 atoms, 300 k-points, bands at 35 k-points): 10 s on 4 vCPUs (AMD EPYC).", "Together these used 12 vCPU-minutes."]}}